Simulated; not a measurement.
{"formula": "YCo2Zn4", "space_group": "I4/mmm", "property": "magnetocrystalline anisotropy and orbital moments", "method": {"name": "r²SCAN with spin–orbit coupling, in the projected form, by second variation, summed by tetrahedra, without the spins' canting", "program": "dft", "known_error": "On 20 ferromagnetic metals in our tests, given their measured structures and orders, it had the measured easy direction for 16 and the anisotropy constant within a factor of two for 10, but another order can reverse its sign. r²SCAN has no unique form for spins that can tilt. On 60 random magnets with small cells, in the DFT code but with smearing, older PAW data and coarser k-meshes, the spin–orbit part in its multicollinear form, which we trust less, differed from the projected form's by a median of 21%, and had the other sign for 6."}, "notes": ["The anisotropy is for 0 K, and includes the dipolar energy. We haven't tested the orbital moments against measurements.", "The remaining notes are on the crystal's structure and ground state.", "r²SCAN puts the magnetic metals Cr, Fe and Co too low in energy beside many of their compounds, so one that has been made can seem unstable, most of all where that element is among its competing phases.", "r²SCAN can give a metal moments that are too large, or that the real one lacks, and can choose the wrong order."], "values": {"anisotropy_constant_MJ_per_m3": 0.38, "anisotropy_energy_meV_per_magnetic_atom": 0.12, "easy_axis": "[110]", "hard_axis": "c", "direction_is_clear_of_the_k_point_error": true, "orbital_moments_μB": {"spins along [110]": {"Co": 0.094, "Zn": -0.002}, "spins along [1 −1 0]": {"Co": 0.086, "Zn": 0.0}}}, "structure": {"cell": {"a": 6.472, "c": 4.902}, "sites": [["Y", "2a", 0, 0, 0], ["Co", "4d", 0, 0.5, 0.25], ["Zn", "8h", 0.3069, 0.3069, 0]], "relaxed_in": "r²SCAN", "starting_structure": "a calculated one from the Alexandria database"}, "ground_state": {"method": "r²SCAN", "program": "dft", "energy_above_hull_meV_per_atom": 56, "magnetic_order": "antiferromagnetic"}, "notes_on_the_results": {"notes": ["In the calculated order, spins are parallel out to 2.45 Å, and opposed in 3/4 of the Co–Co pairs at 4.58 Å and in none at 4.90 Å. The real crystal's pattern can be another.", "Spin–orbit coupling is added to the collinear state by second variation. In r²SCAN the spin moments within atomic spheres are Co ±1.81 μB.", "The easiest direction is [110]. Spins along [1 −1 0] cost 0.121 meV per magnetic atom more, and along c, the hardest, 0.169. The barrier between the first two is K = 0.376 MJ/m³, to within about 0.017 from the k-points and how they are summed. The order has less symmetry than the crystal, and this is for the domain whose spins are reversed by the shortest step along [1 −1 0] and kept by that along [110].", "In meV per magnetic atom, the energy along [1 −1 0] less that along [110] is made of +0.120 from spin–orbit coupling in second variation with smearing, +0.009 from removing the smearing and −0.008 from the dipolar fields between the atoms (without a sample's shape). Half the change in each element's spin–orbit energy is Y +0.006, Co +0.131, Zn −0.020. That splits what two elements cause together equally between them, and would add up to the first part if second order were exact.", "Orbital moments are means over a site's atoms, projected on orthogonalised (Löwdin) atomic orbitals, in second variation, and positive where parallel to the atom's spin.", "The dipolar part is summed over the spin density of the run without spin–orbit coupling. It leaves out each atom's field on itself, taking an atom to be all the points that lie nearest to it.", "In its projected form, r²SCAN sees the spin density only along the direction that is being tested, so a tilt of the spins away from that direction has no exchange field. Symmetry lets the spins cant when they lie along some of these directions. The projected form leaves out the energy of that canting, which can exceed the whole anisotropy, and reverse its sign.", "The finest k-mesh has 768 points. The directions' energies are summed on it by tetrahedra, which have no smearing but converge more slowly with the k-mesh. The density, the spin and orbital moments and the elements' shares have a Gaussian smearing of 0.1 eV. The PAW data and the cutoff, of 561 eV, are the defaults of the DFT code."]}, "run_times": {"this_property": ["r²SCAN single point (28 atoms, 96 k-points, spin-polarised): 58 s on 8 vCPUs (Intel Xeon).", "NumPy and SciPy, dipolar sum over the spin density: 22 s on 8 vCPUs (Intel Xeon).", "r²SCAN single point with force-theorem magnetic anisotropy, continued from the converged state (28 atoms, 96 k-points, 768-point k-mesh for the non-self-consistent bands, spin-polarised): 8.6 min on 8 vCPUs (Intel Xeon).", "Together these used 79 vCPU-minutes."]}}